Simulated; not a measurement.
{"formula": "Ba12RhAu5", "space_group": "C2/m", "property": "plasma frequency and Fermi velocity", "method": {"name": "r²SCAN+rVV10", "program": "The DFT code and BoltzTraP2 26.3.1", "known_error": "In our tests on 28 metals, its plasma frequencies missed the measured ones by 13% in the median and were mostly too high, most of all in the magnets Fe and FeSn, at 1.7 and 2.6 times the measured."}, "notes": ["BoltzTraP2 interpolated the bands from 1544 irreducible k-points. The sums over the Fermi surface are at 300 K, without spin–orbit coupling. The plasma frequency is Drude's, unscreened. All electrons are taken to have one mean free path λ, which isn't calculated. Correlations that make electrons heavier are left out."], "structure": {"cell": {"a": 8.096, "b": 14.013, "c": 15.267, "beta": 100.18}, "sites": [["Ba", "4i", 0.1282, 0, 0.3841], ["Ba", "4i", 0.2754, 0, 0.8871], ["Ba", "8j", 0.1265, 0.3334, 0.379], ["Ba", "8j", 0.1943, 0.1567, 0.1128], ["Rh", "2a", 0, 0, 0], ["Au", "2d", 0, 0.5, 0.5], ["Au", "4g", 0, 0.3334, 0], ["Au", "4h", 0, 0.1685, 0.5]], "relaxed_in": "r²SCAN+rVV10", "starting_structure": "a calculated one from the Alexandria database"}, "values": {"plasma_frequency_eV": 1.79, "rms_fermi_velocity_1e5_m_per_s": 2.85, "resistivity_times_mean_free_path_1e-16_ohm_m2": 49.0, "lowest_plasma_frequency_eV": 1.56, "highest_plasma_frequency_eV": 2.15, "resistivity_times_mean_free_path_along_best_axis_1e-16_ohm_m2": 34.1, "resistivity_times_mean_free_path_along_worst_axis_1e-16_ohm_m2": 63.6}, "ground_state": {"method": "r²SCAN+rVV10", "program": "dft", "energy_above_hull_meV_per_atom": 22, "magnetic_order": "none"}, "notes_on_the_results": {"notes": ["The plasma frequency is 2.15 eV at 6° from the normal to the ab plane, 1.59 along b and 1.56 at 6° from a, with a root mean square of 1.79. On their own k-mesh, these sums have 0.71 states per eV and atom at the Fermi level.", "The resistivity times λ is 34.1 × 10⁻¹⁶ Ω m² at 2° from the normal to the ab plane, 61.9 at 2° from a and 63.6 along b, with a harmonic mean of 49.0."]}, "run_times": {"this_property": ["r²SCAN+rVV10 single point with band energies, 10 runs (18 atoms, 60 k-points): from 28 s (bands at 34 k-points) to 3.3 min (bands at 320 k-points) on 16 vCPUs, summing to 22 min.", "BoltzTraP2, band interpolation and Boltzmann transport, 5 runs (18 atoms, 14 bands): from 2 s (34 irreducible k-points) to 12 s (1,544 irreducible k-points) on 4 vCPUs (Intel Xeon), summing to 21 s.", "Together these used 5.9 vCPU-hours."]}}